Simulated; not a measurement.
{"formula": "BaTiO3", "space_group": "P4mm", "property": "the band gap in LAK, TASK, mTASK or HLE17, semilocal stand-ins for a hybrid", "method": {"name": "a meta-GGA made for gaps, starting from the crystal as relaxed in r²SCAN", "program": "VASP 6.6.1", "settings": {"functional": "HLE17"}, "run_in": "HLE17", "in_general": "Each meta-GGA is self-consistent on the ground state's structure and magnetic order, without spin–orbit coupling. In our tests against measured gaps, mean errors for s–p semiconductors and wide-gap insulators were: TASK +0.1 and −0.5 eV, mTASK +0.4 and +0.5, LAK −0.2 and −2.4, HLE17 −0.3 and −1.7, and r²SCAN −0.6 and −2.5. All were low for oxides with empty d shells, and TASK averaged −0.7 in oxides and fluorides. VASP gives the levels, and our own scripts find the band edges. Any check in GPAW calls Libxc through a wrapper of our own for LAK and HLE17, and makes some of its PAW files afresh.", "caveats": ["HLE17's authors scaled its exchange and correlation empirically, partly to match semiconductors' measured band gaps, and this crystal may have been among those used."]}, "structure": {"cell": {"a": 3.972, "c": 4.113}, "sites": [["Ba", "1a", 0, 0, 0], ["Ti", "1b", 0.5, 0.5, 0.4819], ["O", "1b", 0.5, 0.5, 0.0391], ["O", "2c", 0.5, 0, 0.5221]], "relaxed_in": "r²SCAN", "starting_structure": "a measured one from the Crystallography Open Database"}, "values": {"band_gap_in_HLE17_in_eV": 1.98, "excess_of_the_least_direct_gap_over_the_band_gap_in_HLE17_in_eV": 0.49}, "notes_on_the_results": {"notes": ["Band gap in HLE17, by VASP, on the structure that r²SCAN gave: 1.98 eV, indirect, from A to Γ. The least direct gap is 2.48 eV, at Γ.", "Band gap in r²SCAN itself, by our DFT code in the ground state: 2.23 eV, indirect, from A to Γ."]}, "run_times": {"this_calculation": ["VASP, HLE17 ground state and band-edge search (5 atoms, 128 k-points): 2.5 min on 16 vCPUs (AMD EPYC)."]}}